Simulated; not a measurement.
{"series": "Core levels after adsorption of the hydrides of Si, P, S and Cl on bare monoclinic HfO₂(001)", "what_changes": "the element", "about": "These values are gathered from the members' own records, and the series may have further members that aren't given here. A pair of members is compared in the methods that have both. The methods disagree on it if two put it in opposite orders, each by more than any stated margin, and it's otherwise too close to tell if one is within that margin. Signs are counted likewise. A percentage is null where the mean size is within the margin. Agreement between methods doesn't show that they're right.", "quantities": [{"quantity": "shift of the named atom's line from the free molecule's, in eV", "methods_and_checks": ["Plane-wave PAW DFT in VASP 6.6.1, as the difference of total energies with and without a core hole, corrected on a surface for the hole's periodic images. Each functional takes the same structure, which r²SCAN+rVV10 in our DFT code relaxed, mostly from a learned potential's proposal. Each element's binding energies are tied to one measured line, so the functionals' agreement on their size shows little, and it's their changes between members that test them. The runs have a frozen core, and on our test molecules r²SCAN's 2p shifts of Al, Si, P and S were on average 6 to 7% larger than all-electron PySCF's, by up to 0.6 eV, and some metals' were off by as large a share or more. A small shift whose initial- and final-state parts nearly cancel can be off by a larger one. A member with unlike atoms of an element gives the sort that its note names. Unless the quantity names an element, that atom can be of another element from one member to the next, as the one that binds comes first. Outside metals each face has its own zero, its vacuum level, so a change of binding energy between faces includes that of their potentials, and spectra wouldn't show it as it stands. Members can differ in their site and coverage, and their own records have the known errors."], "members": [{"member": "SiH4", "note": "2p3/2 of Si in SiH4, bonded to 4 H, and to O and Hf of the surface; counted from free SiH4's Si bonded to 4 H; its sort is unchecked against measurements", "r²SCAN": 0.18, "HSE06": 0.29, "PBEsol": 0.04}, {"member": "PH3", "note": "2p3/2 of P in PH3, bonded to 3 H, and to Hf of the surface; counted from free PH3's P bonded to 3 H; its sort is unchecked against measurements", "r²SCAN": -0.03, "HSE06": 0.04, "PBEsol": -0.12}, {"member": "H2S", "note": "2p3/2 of S in H2S, bonded to 2 H, and to Hf of the surface; counted from free H2S's S bonded to 2 H; its sort is unchecked against measurements", "r²SCAN": -0.71, "HSE06": -0.62, "PBEsol": -0.79}], "agreement": {"margin": 0.1, "all methods": {"on_each_member's_sign": {"agree": 1, "disagree": 0, "too_close_to_tell": 2}, "on_each_pair's_order": {"agree": 3, "disagree": 0}}, "HSE06 against r²SCAN": {"on_each_member's_sign": {"agree": 2, "disagree": 0, "too_close_to_tell": 1}, "on_each_pair's_order": {"agree": 3, "disagree": 0}, "mean_difference": 0.09, "mean_absolute_difference_as_percent_of_the_mean_size": 29.3, "mean_absolute_difference_in_changes_between_members_as_percent_of_their_mean_size": 4.5}, "PBEsol against r²SCAN": {"on_each_member's_sign": {"agree": 1, "disagree": 0, "too_close_to_tell": 2}, "on_each_pair's_order": {"agree": 3, "disagree": 0}, "mean_difference": -0.103, "mean_absolute_difference_as_percent_of_the_mean_size": 33.7, "mean_absolute_difference_in_changes_between_members_as_percent_of_their_mean_size": 6.7}}}, {"quantity": "shift from the substrate's own line, of a surface atom that the species has changed, in eV", "methods_and_checks": ["Plane-wave PAW DFT in VASP 6.6.1, as the difference of total energies with and without a core hole, corrected on a surface for the hole's periodic images. Each functional takes the same structure, which r²SCAN+rVV10 in our DFT code relaxed, mostly from a learned potential's proposal. Each element's binding energies are tied to one measured line, so the functionals' agreement on their size shows little, and it's their changes between members that test them. The runs have a frozen core, and on our test molecules r²SCAN's 2p shifts of Al, Si, P and S were on average 6 to 7% larger than all-electron PySCF's, by up to 0.6 eV, and some metals' were off by as large a share or more. A small shift whose initial- and final-state parts nearly cancel can be off by a larger one. A member with unlike atoms of an element gives the sort that its note names. Unless the quantity names an element, that atom can be of another element from one member to the next, as the one that binds comes first. Outside metals each face has its own zero, its vacuum level, so a change of binding energy between faces includes that of their potentials, and spectra wouldn't show it as it stands. Members can differ in their site and coverage, and their own records have the known errors."], "members": [{"member": "SiH4", "note": "4f7/2 of surface Hf bonded to 4 O and 2 H, and to Si of the species; its sort is unchecked against measurements", "r²SCAN": -0.09, "HSE06": -0.1, "PBEsol": -0.08}, {"member": "PH3", "note": "4f7/2 of surface Hf bonded to 5 O, and to P of the species; its sort is unchecked against measurements", "r²SCAN": -0.05, "HSE06": -0.05, "PBEsol": -0.03}, {"member": "H2S", "note": "4f7/2 of surface Hf bonded to 5 O, and to S of the species; its sort is unchecked against measurements", "r²SCAN": -0.01, "HSE06": -0.01, "PBEsol": 0.0}], "agreement": {"margin": 0.1, "all methods": {"on_each_member's_sign": {"agree": 0, "disagree": 0, "too_close_to_tell": 3}, "on_each_pair's_order": {"agree": 0, "disagree": 0, "too_close_to_tell": 3}}, "HSE06 against r²SCAN": {"on_each_member's_sign": {"agree": 0, "disagree": 0, "too_close_to_tell": 3}, "on_each_pair's_order": {"agree": 0, "disagree": 0, "too_close_to_tell": 3}, "mean_difference": -0.00333, "mean_absolute_difference_as_percent_of_the_mean_size": null, "mean_absolute_difference_in_changes_between_members_as_percent_of_their_mean_size": null}, "PBEsol against r²SCAN": {"on_each_member's_sign": {"agree": 0, "disagree": 0, "too_close_to_tell": 3}, "on_each_pair's_order": {"agree": 0, "disagree": 0, "too_close_to_tell": 3}, "mean_difference": 0.0133, "mean_absolute_difference_as_percent_of_the_mean_size": null, "mean_absolute_difference_in_changes_between_members_as_percent_of_their_mean_size": null}}}]}